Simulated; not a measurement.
{"formula": "Cs3RbV2Br9", "space_group": "C2/m", "property": "effective masses", "method": {"name": "r²SCAN+U+rVV10 without spin–orbit coupling or phonons, as the bare bands' conductivity masses, averaged over each edge's carriers at 300 K", "program": "The DFT code and BoltzTraP2 26.3.1"}, "notes": ["A carrier's mass is the harmonic mean over directions.", "The distance to the next band is the least at one k-point, among the states within 0.1 eV of the edge.", "The moments are held in their order, which a real crystal may have lost at 300 K. Another order, even of nearly the same energy, can halve or double a heavy mass.", "Values are capped at 50 mₑ. A heavier mass is only rough, and the interpolation's noise can make it far too light.", "These masses can depend strongly on the U, and with the same U two codes differed by a quarter in one of our tests. Real carriers in such a crystal may hop as small polarons, which are left out.", "The remaining notes are on the crystal's structure and ground state.", "In our tests on five chlorides and bromides, the gap in r²SCAN with a U was up to 1.5 eV too narrow.", "r²SCAN+U+rVV10 can choose the wrong magnetic order, or give one to a crystal that really has none.", "With a U, an order of the d orbitals can distort a crystal far more than it really does."], "caution": "Some of these results are doubtful; see the notes after them.", "structure": {"cell": {"a": 13.169, "b": 7.695, "c": 10.323, "beta": 90.4}, "sites": [["Cs", "2a", 0, 0, 0], ["Cs", "4i", 0.3321, 0, 0.2994], ["Rb", "2c", 0, 0, 0.5], ["V", "4i", 0.3354, 0, 0.8504], ["Br", "2b", 0, 0.5, 0], ["Br", "4e", 0.25, 0.25, 0], ["Br", "4i", 0.1765, 0, 0.7138], ["Br", "8j", 0.0871, 0.2641, 0.2886]], "relaxed_in": "r²SCAN+U+rVV10 (U = 1 eV on V)", "starting_structure": "a calculated one from the Alexandria database"}, "values": {"electron_mass_mₑ": "over 50", "electron_masses_by_direction_mₑ": {"at 15° from [101]": 22, "along [10−1]": "over 50", "along b": "over 50"}, "electron_density_of_states_mass_mₑ": 12, "effective_density_of_conduction_states_at_300_K_per_cm3": 1e+21, "distance_to_the_next_conduction_band_of_its_spin_eV": 1.88, "hole_mass_mₑ": 24, "hole_masses_by_direction_mₑ": {"at 5° from [101]": 12, "at 8° from [10−1]": 49, "along b": "over 50"}, "hole_density_of_states_mass_mₑ": 8.6, "effective_density_of_valence_states_at_300_K_per_cm3": 6.3e+20, "distance_to_the_next_valence_band_of_its_spin_eV": 0.46}, "ground_state": {"method": "r²SCAN+U+rVV10", "program": "dft", "energy_above_hull_meV_per_atom": 73, "magnetic_order": "antiferromagnetic"}, "notes_on_the_results": {"notes": ["Electrons: 22.2 mₑ at 15° from [101], 210 along [10−1] and 240 along b, with a harmonic mean of 55. Their density-of-states mass, with all bands and valleys, is 11.7 mₑ. At the edge's own wavevector, the next band of its spin lies 1.88 eV higher. Among the states within 0.1 eV of the edge, that vertical distance is no smaller.", "Holes: 11.5 mₑ at 5° from [101], 48.8 at 8° from [10−1] and 59 along b, with a harmonic mean of 24.1. Their density-of-states mass, with all bands and valleys, is 8.56 mₑ. At the edge's own wavevector, the next band of its spin lies 0.55 eV lower. Among the states within 0.1 eV of the edge, that vertical distance falls to about 0.46 eV.", "The gap of these bands, 0.14 eV, is well under HSE06's, 0.74, but HSE06 can overstate the gaps of such compounds, so either may be the nearer.", "The real crystal may be a metal, without these band edges.", "The magnetic cell is twice as large as the crystal's primitive cell. That folds the bands, so the next band can be the same one, brought from another wavevector.", "The remaining notes are on the crystal's structure and ground state.", "The crystal's relaxation began in space group P-3m1 with 15 atoms in the primitive cell, and didn't keep that symmetry."], "on_the_method": {"known_error": "We have no test on magnets or on bands as narrow as its electrons' and holes', whose masses depend strongly on the functional and the U, and whose real carriers often hop as small polarons."}}, "run_times": {"this_property": ["r²SCAN+U+rVV10 single point with band energies, 5 runs (30 atoms, 144 k-points, spin-polarised): from 84 s (bands at 5 k-points) to 6.0 min (bands at 320 k-points) on 16 vCPUs (Intel Xeon), summing to 19 min.", "BoltzTraP2, band interpolation and Boltzmann transport (30 atoms, 4 bands, 64 irreducible k-points): 3 s on 4 vCPUs (AMD EPYC).", "Together these used 5.2 vCPU-hours."]}}